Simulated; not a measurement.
{"step": "cyclo[CH(SiI3)CHCHCHCH]* → cyclo[CH(SiI2)CHCHCHCH]* + I*", "face": "CoSi₂(111)", "about": "Part of a network of reactions for the thermal atomic layer deposition of CoSi2 on itself. The slab was cut from the crystal at rev-vdW-DF2's lattice (a = 5.349 Å), and is 10.7 Å thick, with its lowest 50% of atoms held and Si outermost. In rev-vdW-DF2 it had the lowest surface energy of 18 endings of 9 low-index faces that aren't polar, each in its smallest cell, at chemical potentials midway between those of the film's equilibria with its two neighbouring solids. In rev-vdW-DF2's tests of this slab with Cl, CO and an adatom, a finer k-mesh than the energies' moved an energy of adsorption by up to 0.02 eV (1.6%), a wider cell (where the site was the same) by 0.01 eV (1.2%), and more held layers by 0.09 eV (7.5%), where the percentages are of those energies' mean size.", "method": "Plane-wave PAW DFT in our DFT code. rev-vdW-DF2 made the structures and vibrations, from starts that learned potentials proposed, and r²SCAN+rVV10, optB88-vdW and RPBE are single points on those structures. optB88-vdW is close kin to rev-vdW-DF2, so their agreement shows little, and RPBE has no dispersion, so it binds large fragments too weakly. A star marks what is adsorbed. Each fragment is alone in its cell on a clean face, where a film that grows is crowded and rough. Energies are electronic, with no zero-point energy unless they say so. The slab is Co36Si72, with its lowest 54 atoms held, in a cell of 1.12 nm² by 30 Å, with a dipole correction. Its k-mesh is 2×2 shifted for structures and 3×3 shifted for energies, which are extrapolated from a Gaussian smearing of 0.2 eV. Each energy had a search for lower electronic states. rev-vdW-DF2's also tested for a magnet, and the other methods have spin only where it found one. Wavenumbers are with the slab held still, so by the reduced mass the stretch of a bond to one of its atoms is too low, by up to about half where that atom is much the lighter. Reactants and products are each at their lowest found, and apart, from runs that aren't among those timed here. For a metal complex that any cycle doses, a whole silane, H2, O2, O3 and N2O, that is only among the forms in which it lands from the gas. Free molecules and solids were relaxed in rev-vdW-DF2 too, in cells and meshes of their own, and each method has one cutoff for them and the slab. Atoms count as bonded within 1.22 times the sum of their covalent radii plus 0.1 Å, and hollows of different stacking aren't told apart.", "search": "The learned potential PET-MAD began 18 scans and 40 guesses with the bonds half made, and refined the lowest, which it also tried at 24 other places. Another learned potential climbed from 32 copies of the lowest tops. DFT tried 4 of the lowest paths, and a lower one may exist. Moves between sites and conformers are taken to be faster than the step. One calculator jumped between all these structures, which is the likely cause of any warning on its trajectory's energy.", "known_errors": ["Against 15 barriers of small molecules on Ru, Rh, Ir and NiAl, derived from measurements (three are those of functionals that match molecular beams, one of them RPBE), the mean absolute error was 0.41 eV (46% of the mean size) in rev-vdW-DF2, 0.50 (55%) in r²SCAN+rVV10, 0.35 (39%) in optB88-vdW and 0.16 (18%) in RPBE. On average rev-vdW-DF2 put the 7 from the gas 0.56 eV (77%) too low, the 5 splittings on the surface 0.29 eV (31%) too low and the 3 recombinations 0.28 eV (22%) too high. In rev-vdW-DF2, 29 differences between them of over 0.2 eV (0.87 on average) were 58% off, and 86% had the right sign. So rev-vdW-DF2 missed our pass mark (0.2 eV and 25%, with differences under 50% off and 85% right in sign). RPBE met it. Trends between faces are barely tested. No measured case had a halogen, a precursor or a large ligand, or was on Mo or a silicide.", "A random 162 steps were searched again on PET-MAD alone, about three times as hard and from another seed. In rev-vdW-DF2 its top was over 0.1 eV lower (about 14% of a typical barrier) in 24, and that much higher in 11. Only 10 of the lower ones were converged saddles that lead to the products, and those were at most 0.5 eV lower.", "As a test of the program alone, VASP made r²SCAN+rVV10 single points on the same structures for 1099 steps of smaller fragments without spin. Its barriers differed from our DFT code's by a mean 0.004 eV (0.6% of their mean size), and by at most 0.03."], "outcome": "The top is a saddle that was converged on DFT's forces, with a negative curvature along its mode. DFT relaxations from its two sides gave the structures before and after it. Those could stop at 0.05 eV/Å, so either may be a shelf and no true minimum.", "top_above_the_reactants_eV": {"rev-vdW-DF2": 0.69, "r²SCAN+rVV10": 0.88, "optB88-vdW": 0.71, "RPBE": 0.64, "range": "0.24 eV, 33% of their mean size (0.19 eV without RPBE)"}, "top_above_the_free_molecule_eV": {"rev-vdW-DF2": -0.45, "r²SCAN+rVV10": -0.43, "optB88-vdW": -0.52, "RPBE": 1.18, "range": "1.70 eV, 264% of their mean size (0.09 eV without RPBE)", "signs": "differ, but only by RPBE's"}, "reaction_energy_eV": {"rev-vdW-DF2": -1.19, "r²SCAN+rVV10": -1.48, "optB88-vdW": -0.98, "RPBE": -0.74, "range": "0.74 eV, 67% of their mean size (0.50 eV without RPBE)", "signs": "agree"}, "rates": {"about": "By transition-state theory, at kT/h over the highest in free energy of the top and the two sides, with no tunnelling, diffusion or count of equivalent paths. Where two fragments meet, a constant is per site, and is to be multiplied by both coverages. The adsorbate's atoms vibrate harmonically on a rigid slab, with imaginary modes and those under 50 cm⁻¹ raised to that, which understates the entropy of what is loosely bound.", "°C": [200, 300, 400], "forward": {"rev-vdW-DF2_zero_point_change_to_the_top_eV": -0.03, "rev-vdW-DF2_prefactor_over_the_top_at_300_°C_per_s": "3.3e+13", "log10_rate_constant_per_s": {"rev-vdW-DF2": [6.5, 7.8, 8.7], "r²SCAN+rVV10": [4.4, 6.1, 7.3], "optB88-vdW": [6.3, 7.6, 8.5], "RPBE": [6.9, 8.2, 9.0], "range": [2.5, 2.1, 1.7], "range_without_RPBE": [2.1, 1.7, 1.4]}}, "backward": {"rev-vdW-DF2_zero_point_change_to_the_top_eV": -0.03, "rev-vdW-DF2_prefactor_over_the_top_at_300_°C_per_s": "6.7e+13", "log10_rate_constant_per_s": {"rev-vdW-DF2": [-5.9, -2.4, 0.1], "r²SCAN+rVV10": [-11.1, -6.7, -3.6], "optB88-vdW": [-3.9, -0.7, 1.5], "RPBE": [-0.7, 1.9, 3.8], "range": [10.4, 8.6, 7.4], "range_without_RPBE": [7.2, 6.0, 5.1]}}, "from_the_gas": {"about": "Of an ideal gas that is trapped at every collision, and then either leaves or takes this step, on 15 sites a nm².", "collisions_per_site_and_s_at_10_Pa": [3700.0, 3400.0, 3100.0], "log10_chance_per_collision": {"rev-vdW-DF2": [-1.8, -2.5, -2.9], "r²SCAN+rVV10": [-2.0, -2.7, -3.1], "optB88-vdW": [-1.1, -1.9, -2.5], "RPBE": [-19.2, -16.9, -15.2], "range": [18.1, 15.0, 12.7], "range_without_RPBE": [0.9, 0.8, 0.6]}}}, "in_rev-vdW-DF2": {"apart": {"cyclo[CH(SiI3)CHCHCHCH]*": "C to 1 Si (×2)", "I*": "I to 1 Co and 1 Si", "cyclo[CH(SiI2)CHCHCHCH]*": "Si to 1 Si; C to 1 Si (×2); C to 1 Co (×2)"}, "along_the_path": {"before": {"eV_against_the_top_on_the_structures_mesh": -0.5, "parting_Si2–I3_Å": 2.46, "bonded": "C to 1 Si"}, "top": {"eV_against_the_top_on_the_structures_mesh": 0.0, "parting_Si2–I3_Å": 2.87, "bonded": "I to 1 Co and 1 Si; C to 1 Si"}, "after": {"eV_against_the_top_on_the_structures_mesh": -0.32, "parting_Si2–I3_Å": 3.98, "bonded": "I to 1 Si; I to 1 Co and 1 Si; C to 1 Si"}}, "at_the_top": {"bonds_to_the_slab_Å": {"I3–Si(s)": [2.72], "I3–Co(s)": [3.0], "C13–Si(s)": [2.09]}, "own_bonds_Å": {"I1–Si2": 2.55, "Si2–I3": 2.87, "Si2–I4": 2.5, "Si2–C5": 2.0, "C5–C7": 1.46, "C7–C9": 1.39, "C9–C11": 1.4, "C5–C13": 1.52, "C11–C13": 1.44}, "bader_charge_e": -0.45, "bader_charges_e": {"I1": -0.39, "Si2": 1.27, "I3": -0.23, "I4": -0.41, "C5": -0.53, "C7": -0.04, "C9": -0.01, "C11": -0.02, "C13": -0.41}, "work_function_eV": {"clean": 5.15, "with_it": 4.84}, "d_band_centre_of_the_bonded_atoms_when_clean_eV": -1.26, "largest_move_of_a_slab_atom_Å": 0.12, "wavenumbers_cm-1": "30i 17 21 31 34 48 60 62 78 81 114 133 172 188 239 290 348 373 542 644 739 782 796 816 877 916 921 982 1025 1060 1065 1086 1196 1240 1316 1406 1442 2822 3004 3107 3116 3132", "structure_Å": "I1 0.00 0.00 3.42; Si2 -2.48 0.53 3.75; I3 -3.59 -1.65 2.24; I4 -2.72 1.33 6.11; C5 -2.97 2.04 2.52; H6 -3.40 1.42 1.70; C7 -3.91 2.99 3.10; H8 -4.94 2.74 3.35; C9 -3.29 4.22 3.28; H10 -3.76 5.10 3.74; C11 -2.00 4.16 2.76; H12 -1.26 4.97 2.79; C13 -1.77 2.89 2.14; H14 -0.76 2.47 2.20; Co(s) -3.70 -2.53 -0.63; Si(s) -3.68 -0.27 -0.10; Si(s) -1.81 2.98 0.05"}}, "notes": ["cyclo[CH(SiI3)CHCHCHCH]* is taken as it lands from the gas, with no full bond from its Si to the slab. A form with one may be much lower, and may be the one in which it lands on another face.", "In RPBE the reactant lies above the free molecule at this structure, so that method's rates here mean little."], "run_times": ["a search for a fragment's poses with the learned potential PET-MAD (122 atoms): 1,107 s on 16 vCPUs (AMD EPYC).", "a search for a step's saddles with the learned potential PET-MAD (122 atoms): 1,869 s on 16 vCPUs (AMD EPYC).", "rev-vdW-DF2 search for a saddle and its ends in our DFT code, with the learned potential PET-MAD choosing the steps, 2 runs (122 atoms): 821 to 1,656 s each on 16 vCPUs (AMD EPYC).", "rev-vdW-DF2 relaxation of a slab in our DFT code (108 atoms): 32 s on 16 vCPUs (AMD EPYC).", "rev-vdW-DF2 single point on a slab in our DFT code, with a search for lower electronic states, 3 runs (108 to 122 atoms): 27 to 418 s each on 16 vCPUs (AMD EPYC).", "r²SCAN+rVV10 single point on a slab in our DFT code, with a search for lower electronic states, 2 runs (108 to 122 atoms): 159 to 345 s each on 16 vCPUs (AMD EPYC).", "optB88-vdW single point on a slab in our DFT code, with a search for lower electronic states, 2 runs (108 to 122 atoms): 43 to 112 s each on 16 vCPUs (AMD EPYC).", "RPBE single point on a slab in our DFT code, with a search for lower electronic states, 2 runs (108 to 122 atoms): 38 to 84 s each on 16 vCPUs (AMD EPYC).", "searches for saddles and their ends with a learned potential, and not DFT (122 atoms): 22 s on one shared H100.", "rev-vdW-DF2 force constants of an adsorbate by finite differences in our DFT code, 3 runs (122 atoms): 437 to 937 s each on 16 vCPUs (AMD EPYC)."]}